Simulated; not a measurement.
{"formula": "SrB2S4", "space_group": "R-3", "property": "Bader charges", "method": {"name": "r²SCAN, with Bader's analysis of the density", "program": "our DFT code", "known_error": "In our tests on over 100 crystals, our DFT code's and VASP's mean charges of an element differed by 0.01 e in the median, and by about 0.3 e at most, in perchlorates, where our DFT code's match a calculation with all the electrons."}, "notes": ["Sites are numbered by element in the order of the structure's list, and are given only where an element's atoms differ by 0.05 e or more.", "A Bader charge is not an oxidation state: in a salt it's usually smaller, and in an alloy it also counts how the atoms share the space.", "Our own script averages the atoms' charges, and gives any maximum of the density on a bond between two like atoms of a non-metal or metalloid to those atoms.", "The remaining notes are on the crystal's structure and ground state.", "A real form can lie above another if it is made at high pressure or temperature. DFT can also misrank two forms, as r²SCAN puts rutile above anatase, and hcp Co above bcc.", "The gap in r²SCAN is typically 20 to 30% too narrow, by our tests."], "values": {"mean_charges_e": {"Sr": 1.62, "B": 1.79, "S": -1.3}, "charges_of_unlike_sites_e": {"S1": -1.27, "S2": -1.33}, "mean_basin_volumes_Å3": {"Sr": 20.7, "B": 4.3, "S": 31.7}}, "structure": {"cell": {"a": 8.687, "c": 21.778}, "sites": [["Sr", "3a", 0, 0, 0], ["Sr", "6c", 0, 0, 0.1937], ["B", "18f", 0.0333, 0.2159, 0.5816], ["S", "18f", 0.0353, 0.2305, 0.4146], ["S", "18f", 0.0437, 0.28, 0.9072]], "relaxed_in": "r²SCAN", "starting_structure": "a measured one from the Crystallography Open Database"}, "ground_state": {"method": "r²SCAN", "program": "our DFT code", "energy_above_hull_meV_per_atom": 13, "magnetic_order": "none"}, "notes_on_the_results": {"notes": ["The remaining notes are on the crystal's structure and ground state.", "The crystal lies 13 meV per atom above another structure of this formula, a measured one (COD 4027828) in space group P2_1/c."]}, "run_times": {"this_property": ["Our DFT code, r²SCAN single point with Bader charges (21 atoms, 98 k-points): 10 s on 16 vCPUs (AMD EPYC)."]}}